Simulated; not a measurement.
{"formula": "Gd2Mo2O7", "space_group": "I4_1/a", "property": "core-level binding energy in X-ray photoemission", "of": {"line": "O 1s"}, "method": {"name": "r²SCAN+U (U = 2.7 eV on Mo) without the valence electrons' spin–orbit coupling, with a core electron taken out of one atom in a supercell of 88 atoms, and the valence electrons relaxed (ΔSCF)", "program": "dft", "known_error": "We have set no line with a U against a measurement. Without one, r²SCAN's own energies in crystals with a gap were usually too high, by up to 1.3 eV for a 1s line and 3.8 for others."}, "notes": ["The spins were started in the crystal's ferromagnetic order.", "Counted from the valence band's top, an energy tells as much of that top as of the atom's charge, and a spectrum that is counted from the Fermi level would lie higher.", "The sites of O are numbered as the structure lists them, and a value without a site is the mean over its atoms.", "The energies are the calculation's own, with no measured line to set their scale. In the supercell, the DFT code's search for a lower state of the electrons was off. Satellites, vibrations and surfaces are left out.", "The remaining notes are on the crystal's structure and ground state.", "The gap in r²SCAN+U may be too narrow, but a U on Mo or W can also open a gap in a crystal that is really a metal.", "r²SCAN+U can choose the wrong magnetic order, or give one to a crystal that really has none.", "With a U, an order of the d orbitals can distort a crystal far more than it really does."], "structure": {"origin_choice": 2, "cell": {"a": 7.346, "c": 10.361}, "sites": [["Gd", "8c", 0, 0, 0], ["Mo", "8d", 0, 0, 0.5], ["O", "4a", 0, 0.25, 0.125], ["O", "8e", 0, 0.25, 0.4153], ["O", "16f", 0.2086, 0.0366, 0.6328]], "relaxed_in": "r²SCAN+U (U = 2.7 eV on Mo)", "starting_structure": "a calculated one from the Materials Project"}, "values": {"binding_energy_from_the_valence_band_top_eV": 529.35, "binding_energy_from_the_valence_band_top_by_site_eV": {"O1": 529.66, "O2": 529.32, "O3": 529.29}, "counted_from": "the valence band's top"}, "ground_state": {"method": "r²SCAN+U", "program": "dft", "energy_above_hull_meV_per_atom": 0, "magnetic_order": "ferromagnetic"}, "notes_on_the_results": {"notes": ["The hole leaves the supercell charged. The DFT code adds 0.32 eV for its periodic images, with the electrons' permittivity of 6.2 to 6.3 that it gives in PBEsol+U.", "The remaining notes are on the crystal's structure and ground state.", "The crystal's relaxation began in space group Fd-3m with 22 atoms in the primitive cell, and didn't keep that symmetry."]}, "run_times": {"this_property": ["r²SCAN+U single point (22 atoms, 36 k-points, spin-polarised): 17 s on 4 vCPUs (AMD EPYC).", "PBEsol+U DFPT permittivity and Born charges with their ground state (22 atoms, 5×5×5 k-mesh, 6×6×6 k-mesh for the field's response in a reduced basis, spin-polarised): 6.1 min on 32 vCPUs (Intel Xeon).", "pydefect, image-charge correction: 2 s on 4 vCPUs (AMD EPYC).", "r²SCAN+U ΔSCF core-level binding energy from a ground state and a core-hole run, 3 runs (88 atoms, 9 k-points, spin-polarised): 4.7 to 13 min each on 16 vCPUs (AMD EPYC), summing to 30 min.", "r²SCAN single point (22 atoms, 36 k-points, spin-polarised): 50 s on 4 vCPUs (AMD EPYC).", "r²SCAN ΔSCF core-level binding energy from a ground state and a core-hole run, with its final state rejected (88 atoms, 3×3×3 k-mesh, spin-polarised): 26 min on 16 vCPUs (AMD EPYC).", "Together these used 18 vCPU-hours."]}}